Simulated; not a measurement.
{"formula": "SrZr0.125Sn0.875O3", "space_group": "Pnma", "property": "random alloy", "of": {"alloy": "SrZr1-xSnxO3", "x": 0.875}, "method": {"name": "r²SCAN on a special quasirandom cell of 120 atoms, at 0 K and without the entropy of mixing; the gap is HSE06's without spin–orbit coupling, self-consistent on one k-point, plus what a dense mesh adds in the end members, and with degenerate band edges averaged", "program": "The DFT code, and icet 4.0 for the arrangement", "known_error": "In our tests on 31 oxides and halides of Zn, Cd, Ga, In, Ge, Sn or Sb, HSE06's gap was nearly always narrower than the measured one, by 0.55 eV on average."}, "notes": ["In our tests two codes' mixing energies differed by up to 1.3 meV per atom, which here would be 0.06 eV in the interaction parameter.", "The cell holds only 3 Zr atoms, so it is a rough stand-in for a random alloy.", "The distances are means over each shared site's 6 nearest atoms.", "Coordinates of k are in the reciprocal axes of the conventional cell."], "values": {"band_gap_eV": 3.96, "band_gap_with_spin_orbit_eV": 3.96, "gap_type": "indirect", "valence_top_at": "zone-boundary point k = (0.5, 0, 0.5)", "conduction_bottom_at": "Γ", "least_direct_gap_eV": 4.01, "bowing_at_this_x_eV": null, "end_members_gaps_in_this_structure_eV": {"SrZrO3": 5.31, "SrSnO3": 3.53}, "mixing_energy_meV_per_atom": -3.9, "interaction_parameter_eV_per_shared_site": -0.179, "formation_energy_eV_per_atom": -2.624, "density_g_per_cm3": 6.25, "volume_Å3_per_atom": 13.34, "volume_above_vegards_law_percent": 0.0, "mean_nearest_neighbour_distances_Å": {"Zr–O": 2.08, "Sn–O": 2.06}}, "structure": {"cell": {"a": 5.744, "b": 8.102, "c": 5.732}, "sites": [["Sr", "4c", 0.0265, 0.25, 0.4943], [{"Zr": 0.125, "Sn": 0.875}, "4a", 0, 0, 0], ["O", "4c", 0.4864, 0.25, 0.5672], ["O", "8d", 0.2182, 0.5354, 0.7179]], "relaxed_in": "r²SCAN", "starting_structure": "one between the relaxed SrZrO3 and SrSnO3, both begun in the structure of SrZrO3, which is a measured one from the Crystallography Open Database"}, "ground_state": {"method": "r²SCAN", "program": "dft", "energy_above_hull_meV_per_atom": 0}, "notes_on_the_results": {"notes": ["The gap lies 0.2 eV above the line between the end members', and may be too wide by about as much, since so small a cell lacks the larger clusters that would narrow it. The rise could instead come from a band edge that is a different state in each end member.", "The bowing has no value, since the gap is in doubt. Taken as they stand, the gaps would give −1.85 eV.", "Among measured and predicted phases the hull is of SrSnO3 (Pnma) and Sr2ZrSnO6 (P2_1/c), and lies 4 meV per atom below the end members in this structure, from which the mixing energy is taken.", "The structure is the supercell's average, in SrZrO3's symmetry, and the atoms lie up to 0.04 Å from its sites. A learned potential took the relaxation's first steps, and DFT finished it.", "The formation energy is relative to fcc Sr (ferromagnetic in r²SCAN, unlike the real metal; the moments lower that metal by about 8 meV per Sr atom), grey Sn, ω-Zr (lower in r²SCAN than its usual form) and O₂ molecules."]}, "run_times": {"this_property": ["r²SCAN single point, 2 runs (20 atoms): 14 s (150 k-points) and 18 s (36 k-points, spin-polarised) on 4 vCPUs.", "r²SCAN relaxation (20 atoms, 36 k-points, 4 steps): 3 s on one H100 GPU.", "r²SCAN single point with band energies, 6 runs: from 15 s (20 atoms, 36 k-points, bands at 7 k-points) to 3.9 min (120 atoms, 1 k-point, bands at 4 k-points) on 4 vCPUs, summing to 5.4 min.", "The learned potential PET-MAD, first guess at the structure, which DFT may not use (20 atoms): 13 s on 4 vCPUs (AMD EPYC).", "r²SCAN single point, 4 runs (20 atoms): from 21 s (48 k-points) to 30 s (150 k-points) on 4 vCPUs (Intel Xeon), summing to 96 s.", "r²SCAN relaxation (20 atoms, 36 k-points, 4 steps): 20 s on 4 vCPUs (Intel Xeon).", "r²SCAN relaxation (120 atoms, 2×2×2 k-mesh, 4 steps): 48 s on 16 vCPUs (AMD EPYC).", "r²SCAN single point with band energies (20 atoms, 36 k-points, bands at 72 k-points): 12 s on 16 vCPUs (Intel Xeon).", "r²SCAN single point with band energies (20 atoms, 36 k-points, bands at 18 k-points): 19 s on 4 vCPUs (Intel Xeon).", "The learned potential PET-MAD, relaxations of the shaken end members, with the choice of their supercell (120 atoms): 60 s on 4 vCPUs (AMD EPYC).", "HSE06 single point with band energies, 4 runs (20 atoms, bands at 3 k-points): from 21 s (24 k-points) to 1.7 min (32 k-points) on 16 vCPUs (Intel Xeon), summing to 4.1 min.", "icet and the learned potential PET-MAD, search for a special quasirandom structure, and its relaxation to start DFT from (120 atoms): 49 s on 4 vCPUs (AMD EPYC).", "r²SCAN+SOC single point with band energies, 2 runs (20 atoms, 6 k-points, bands at 3 k-points): 48 to 52 s each on 4 vCPUs (Intel Xeon).", "HSE06 single point with unfolded bands, 2 runs (120 atoms, 1 k-point): 30 min (bands at 1 k-point) and 36 min (bands at 2 k-points) on 16 vCPUs (Intel Xeon).", "Together these used 20 vCPU-hours and 3 s of an H100.", "Its runs, timed or not, include those on its pure end members."]}}